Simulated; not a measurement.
{"step": "Si(CH3)(OH)* → SiCH3* + OH*", "face": "W(110)", "about": "Part of a network of reactions for the thermal atomic layer deposition of W on itself. The slab was cut from the crystal at rev-vdW-DF2's lattice (a = 3.172 Å), and is 6.7 Å thick, with its lowest 50% of atoms held. In rev-vdW-DF2's tests of this slab with Cl, CO and an adatom, a finer k-mesh than the energies' moved an energy of adsorption by up to 0.04 eV (2.1%), a wider cell (where the site was the same) by 0.010 eV (0.5%), and more held layers by 0.02 eV (0.8%), where the percentages are of those energies' mean size.", "method": "Plane-wave PAW DFT in our DFT code. rev-vdW-DF2 made the structures and vibrations, from starts that learned potentials proposed, and r²SCAN+rVV10, optB88-vdW and RPBE are single points on those structures. optB88-vdW is close kin to rev-vdW-DF2, so their agreement shows little, and RPBE has no dispersion, so it binds large fragments too weakly. A star marks what is adsorbed. Each fragment is alone in its cell on a clean face, where a film that grows is crowded and rough. Energies are electronic, with no zero-point energy unless they say so. The slab is W64, with its lowest 32 atoms held, in a cell of 1.14 nm² by 25 Å, with a dipole correction. Its k-mesh is 3×3 for structures and 3×3 for energies, which are extrapolated from a Gaussian smearing of 0.2 eV. Each energy had a search for lower electronic states. rev-vdW-DF2's also tested for a magnet, and the other methods have spin only where it found one. Wavenumbers are with the slab held still, so by the reduced mass the stretch of a bond to one of its atoms is too low, by up to about half where that atom is much the lighter. Reactants and products are each at their lowest found, and apart, from runs that aren't among those timed here. Atoms count as bonded within 1.22 times the sum of their covalent radii plus 0.1 Å, and hollows of different stacking aren't told apart.", "search": "The learned potential PET-MAD began 18 scans and 40 guesses with the bonds half made, and refined the lowest, which it also tried at 24 other places. Another learned potential climbed from 32 copies of the lowest tops. DFT tried 4 of the lowest paths, and a lower one may exist. Moves between sites and conformers are taken to be faster than the step. One calculator jumped between all these structures, which is the likely cause of any warning on its trajectory's energy.", "known_errors": ["Against 15 barriers of small molecules on Ru, Rh, Ir and NiAl, derived from measurements (three are those of functionals that match molecular beams, one of them RPBE), the mean absolute error was 0.41 eV (46% of the mean size) in rev-vdW-DF2, 0.50 (55%) in r²SCAN+rVV10, 0.35 (39%) in optB88-vdW and 0.16 (18%) in RPBE. On average rev-vdW-DF2 put the 7 from the gas 0.56 eV (77%) too low, the 5 splittings on the surface 0.29 eV (31%) too low and the 3 recombinations 0.28 eV (22%) too high. In rev-vdW-DF2, 29 differences between them of over 0.2 eV (0.87 on average) were 58% off, and 86% had the right sign. So rev-vdW-DF2 missed our pass mark (0.2 eV and 25%, with differences under 50% off and 85% right in sign). RPBE met it. Trends between faces are barely tested. No measured case had a halogen, a precursor or a large ligand, or was on Mo or a silicide.", "A random 162 steps were searched again on PET-MAD alone, about three times as hard and from another seed. In rev-vdW-DF2 its top was over 0.1 eV lower (about 14% of a typical barrier) in 24, and that much higher in 11. Only 10 of the lower ones were converged saddles that lead to the products, and those were at most 0.5 eV lower.", "As a test of the program alone, VASP made r²SCAN+rVV10 single points on the same structures for 1099 steps of smaller fragments without spin. Its barriers differed from our DFT code's by a mean 0.004 eV (0.6% of their mean size), and by at most 0.03."], "outcome": "The top is a saddle that was converged on DFT's forces, with a negative curvature along its mode. DFT relaxations from its two sides gave the structures before and after it. Those could stop at 0.05 eV/Å, so either may be a shelf and no true minimum.", "top_above_the_reactants_eV": {"rev-vdW-DF2": 0.17, "r²SCAN+rVV10": 0.19, "optB88-vdW": 0.18, "RPBE": 0.14, "range": "0.05 eV, 29% of their mean size (0.02 eV without RPBE)"}, "reaction_energy_eV": {"rev-vdW-DF2": -0.72, "r²SCAN+rVV10": -0.87, "optB88-vdW": -0.68, "RPBE": -0.63, "range": "0.24 eV, 33% of their mean size (0.19 eV without RPBE)", "signs": "agree"}, "rates": {"about": "By transition-state theory, at kT/h over the highest in free energy of the top and the two sides, with no tunnelling, diffusion or count of equivalent paths. Where two fragments meet, a constant is per site, and is to be multiplied by both coverages. The adsorbate's atoms vibrate harmonically on a rigid slab, with imaginary modes and those under 50 cm⁻¹ raised to that, which understates the entropy of what is loosely bound.", "°C": [200, 300, 400], "forward": {"rev-vdW-DF2_zero_point_change_to_the_top_eV": -0.03, "rev-vdW-DF2_prefactor_over_the_top_at_300_°C_per_s": "5.4e+12", "log10_rate_constant_per_s": {"rev-vdW-DF2": [11.1, 11.4, 11.7], "r²SCAN+rVV10": [11.0, 11.3, 11.6], "optB88-vdW": [11.1, 11.4, 11.6], "RPBE": [11.5, 11.8, 11.9], "range": [0.5, 0.5, 0.3], "range_without_RPBE": [0.1, 0.1, 0.1]}}, "backward": {"rev-vdW-DF2_zero_point_change_to_the_top_eV": -0.01, "rev-vdW-DF2_prefactor_over_the_top_at_300_°C_per_s": "2.4e+12", "log10_rate_constant_per_s": {"rev-vdW-DF2": [2.9, 4.6, 5.8], "r²SCAN+rVV10": [1.2, 3.2, 4.5], "optB88-vdW": [3.2, 4.8, 6.0], "RPBE": [4.3, 5.7, 6.7], "range": [3.1, 2.5, 2.2], "range_without_RPBE": [2.0, 1.6, 1.5]}}}, "in_rev-vdW-DF2": {"apart": {"Si(CH3)(OH)*": "Si to 4 W; O to 1 W", "SiCH3*": "Si to 4 W", "OH*": "O to 3 W"}, "along_the_path": {"before": {"eV_against_the_top_on_the_structures_mesh": -0.18, "parting_Si5–O6_Å": 1.82, "bonded": "Si to 4 W; O to 1 W"}, "top": {"eV_against_the_top_on_the_structures_mesh": 0.0, "parting_Si5–O6_Å": 2.31, "bonded": "Si to 4 W; O to 1 W"}, "after": {"eV_against_the_top_on_the_structures_mesh": -0.74, "parting_Si5–O6_Å": 3.55, "bonded": "Si to 4 W; O to 2 W"}}, "at_the_top": {"bonds_to_the_slab_Å": {"Si5–W(s)": [2.48, 2.49, 2.75, 2.9], "O6–W(s)": [2.03]}, "own_bonds_Å": {"C1–H2": 1.1, "C1–H3": 1.1, "C1–H4": 1.1, "C1–Si5": 1.88, "O6–H7": 0.98}, "bader_charge_e": -0.5, "bader_charges_e": {"C1": -0.7, "H2": 0.03, "H3": 0.04, "H4": 0.03, "Si5": 0.71, "O6": -1.15, "H7": 0.55}, "work_function_eV": {"clean": 5.02, "with_it": 4.6}, "d_band_centre_of_the_bonded_atoms_when_clean_eV": 0.0, "largest_move_of_a_slab_atom_Å": 0.22, "wavenumbers_cm-1": "171i 82 114 132 152 184 224 282 475 517 671 703 736 762 1212 1390 1395 2942 3026 3035 3603", "structure_Å": "C1 0.00 0.00 3.71; H2 0.87 -0.64 3.89; H3 -0.89 -0.45 4.16; H4 0.18 0.98 4.16; Si5 -0.23 0.16 1.85; O6 -2.13 1.43 2.25; H7 -1.92 2.29 2.65; W(s) -1.16 -1.21 0.00; W(s) -2.03 1.45 0.22; W(s) 1.63 -1.15 0.05; W(s) 0.77 1.50 0.00"}}, "run_times": ["a search for a fragment's poses with the learned potential PET-MAD (71 atoms): 323 s on 16 vCPUs (AMD EPYC).", "a search for a step's saddles with the learned potential PET-MAD (71 atoms): 599 s on 16 vCPUs (AMD EPYC).", "rev-vdW-DF2 search for a saddle and its ends in our DFT code, with the learned potential PET-MAD choosing the steps, 2 runs (71 atoms): 918 to 1,437 s each on 16 vCPUs (AMD EPYC).", "rev-vdW-DF2 relaxation of a slab in our DFT code (64 atoms): 78 s on 16 vCPUs (Intel Xeon).", "rev-vdW-DF2 single point on a slab in our DFT code, with a search for lower electronic states, 3 runs (64 to 71 atoms): 122 to 1,787 s each on 16 vCPUs (AMD EPYC, Intel Xeon).", "r²SCAN+rVV10 single point on a slab in our DFT code, with a search for lower electronic states, 2 runs (64 to 71 atoms): 151 to 607 s each on 16 vCPUs (AMD EPYC, Intel Xeon).", "optB88-vdW single point on a slab in our DFT code, with a search for lower electronic states, 2 runs (64 to 71 atoms): 45 to 69 s each on 16 vCPUs (AMD EPYC, Intel Xeon).", "RPBE single point on a slab in our DFT code, with a search for lower electronic states, 2 runs (64 to 71 atoms): 29 to 97 s each on 16 vCPUs (AMD EPYC, Intel Xeon).", "searches for saddles and their ends with a learned potential, and not DFT (71 atoms): 20 s on one shared H100.", "rev-vdW-DF2 force constants of an adsorbate by finite differences in our DFT code, 2 runs (71 atoms): 1,325 to 1,733 s each on 16 vCPUs (Intel Xeon)."]}